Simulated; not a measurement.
{"formula": "Ag4AuZn10", "space_group": "C2/m", "property": "relaxed structure and formation energy", "method": {"name": "r²SCAN", "program": "dft", "known_error": "On alloys and other crystals with few anions or none in our tests, it missed measured formation enthalpies by 0.05 eV per atom and volumes by 1.5% on average. Its competing phases and elements may have used any of our builds. Put on one zero, their energies agreed within 0.13 meV per atom in nine of ten, but about one magnetic run in fifty ended in another state."}, "notes": ["The values with spin–orbit coupling rest on a further run, with no atom moved. All the others leave it out.", "The hull is built from a list of measured and predicted phases of these elements, in the same method. Most of those were relaxed by a learned potential and then loosely by DFT, which in a few left the potential's cell as it was.", "In our tests the cohesive energies of 22 transition metals missed by 0.4 eV per atom on average, and a compound carries its elements' errors in proportion.", "The states at the Fermi level are averaged over about 0.1 eV.", "A label such as Ag1 counts that element's sites, in the structure's order.", "The formation energy is relative to fcc Ag, fcc Au and hcp Zn.", "Our list of phases has no other structure of this formula, so none was compared."], "values": {"formation_energy_eV_per_atom": 0.0, "energy_above_hull_meV_per_atom": 84, "cohesive_energy_eV_per_atom": 1.97, "band_gap_eV": 0.0, "states_at_fermi_level_per_eV_per_atom": 0.29, "unenhanced_sommerfeld_coefficient_mJ_per_K2_per_mol_of_atoms": 0.67, "density_g_per_cm3": 8.78, "volume_Å3_per_atom": 16.17, "magnetic_order": "none", "formation_energy_with_spin_orbit_eV_per_atom": -0.003, "band_gap_with_spin_orbit_eV": 0.0, "states_at_fermi_level_with_spin_orbit_per_eV_per_atom": 0.29, "dimensions_of_bonding": 3, "is_polar": false, "nearest_neighbours_Å": {"Ag–Zn": 2.63, "Au–Zn": 2.63}, "neighbours": {"Ag1": "8 Zn (4 at 2.64 and 4 at 2.73 Å), 1 Ag at 2.90 Å and 1 Au at 2.97 Å", "Ag2": "8 Zn at 2.63 to 2.75 Å and 2 Ag at 2.90 and 2.94 Å", "Au": "8 Zn (4 at 2.63 and 4 at 2.71 Å) and 2 Ag at 2.97 Å", "Zn1": "4 Ag (2 at 2.64 and 2 at 2.72 Å) and 7 Zn at 2.78 to 2.93 Å", "Zn2": "3 Ag (1 at 2.63, 1 at 2.64 and 1 at 2.73 Å), 1 Au at 2.71 Å and 7 Zn at 2.75 to 2.94 Å", "Zn3": "1 Au at 2.63 Å, 3 Ag (1 at 2.65, 1 at 2.73 and 1 at 2.75 Å) and 7 Zn at 2.78 to 2.94 Å"}, "lowest_mixture_of_other_formulas": [{"formula": "AgZn2", "space_group": "Fd-3m", "share_of_atoms": 0.56, "formation_energy_eV_per_atom": -0.048, "structure_is_by_analogy": true}, {"formula": "AuZn3", "space_group": "Pm-3n", "share_of_atoms": 0.267, "formation_energy_eV_per_atom": -0.18, "structure_is_from": "the Materials Project"}, {"formula": "Ag6Zn7", "space_group": "R-3m", "share_of_atoms": 0.173, "formation_energy_eV_per_atom": -0.052, "structure_is_from": "Alexandria"}], "energy_above_that_mixture_meV_per_atom": 84}, "structure": {"cell": {"a": 9.812, "b": 7.488, "c": 7.374, "beta": 116.45}, "sites": [["Ag", "4i", 0.2027, 0, 0.7978], ["Ag", "4i", 0.4032, 0, 0.6048], ["Au", "2a", 0, 0, 0], ["Zn", "4h", 0, 0.1934, 0.5], ["Zn", "8j", 0.1008, 0.3043, 0.901], ["Zn", "8j", 0.2005, 0.1894, 0.3017]], "relaxed_in": "r²SCAN", "before_relaxation": {"source": "a calculated one from the Alexandria database", "space_group": "C2/m", "cell": {"a": 8.978, "b": 7.466, "c": 8.232, "beta": 115.34}, "sites": [["Ag", "4i", 0.2025, 0, 0.8006], ["Ag", "4i", 0.4002, 0, 0.6006], ["Au", "2a", 0, 0, 0], ["Zn", "4h", 0, 0.1798, 0.5], ["Zn", "8j", 0.0981, 0.3183, 0.9], ["Zn", "8j", 0.2028, 0.179, 0.2983]]}}, "notes_on_the_results": {"notes": ["DFT reaches this structure both by itself and after a learned potential has taken the relaxation's first steps. No distortion of lower symmetry was looked for, except any that an order of spins or orbitals brings, so the crystal may be unstable against one.", "No lower state came from starting with parallel spins."]}, "run_times": {"relaxation_and_ground_state": ["The learned potential PET-MAD, first guess at the structure, which DFT may not use (15 atoms): 15 s on 4 vCPUs (Intel Xeon).", "r²SCAN single point, 3 runs (15 atoms): from 20 s (36 k-points, spin-polarised) to 28 s (144 k-points, light settings) on 4 vCPUs (Intel Xeon), summing to 69 s.", "r²SCAN single point, 3 runs (15 atoms): from 8 s (144 k-points, spin-polarised, light settings) to 9 s (384 k-points) on 16 vCPUs (AMD EPYC), summing to 26 s.", "r²SCAN relaxation, 4 runs (15 atoms): from 7 s (60 k-points, 8 steps) to 23 s (384 k-points, 7 steps) on 16 vCPUs, summing to 59 s.", "r²SCAN single point with band energies (15 atoms, 192 k-points, bands at 298 k-points): 32 s on 16 vCPUs (Intel Xeon).", "r²SCAN single point with density of states (15 atoms, 80 k-points, 640-point k-mesh for the density of states): 21 s on 16 vCPUs (Intel Xeon).", "r²SCAN+SOC single point with density of states (15 atoms, 80 k-points, 640-point k-mesh for the density of states): 63 s on 16 vCPUs (Intel Xeon).", "Together these used 59 vCPU-minutes."]}}